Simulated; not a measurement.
{"formula": "Mg2Al5", "space_group": "C2/c", "property": "Bader charges", "method": {"name": "r²SCAN, with Bader's analysis of the density", "program": "our DFT code", "known_error": "In our tests on over 100 crystals, our DFT code's and VASP's mean charges of an element differed by 0.01 e in the median, and by about 0.3 e at most, in perchlorates, where our DFT code's match a calculation with all the electrons."}, "notes": ["Sites are numbered by element in the order of the structure's list, and are given only where an element's atoms differ by 0.05 e or more.", "A Bader charge is not an oxidation state: in a salt it's usually smaller, and in an alloy it also counts how the atoms share the space.", "Our own script averages the atoms' charges, and gives any maximum of the density on a bond between two like atoms of a non-metal or metalloid to those atoms.", "Electrons between the atoms, as in an electride, count as an atom's unless the density has a maximum there."], "caution": "The crystal's structure or ground state is in some doubt; see the notes after the results.", "structure": {"cell": {"a": 12.991, "b": 5.038, "c": 7.523, "beta": 92.97}, "sites": [["Mg", "8f", 0.0735, 0.1655, 0.1062], ["Al", "4e", 0, 0.6584, 0.25], ["Al", "8f", 0.1484, 0.3401, 0.4633], ["Al", "8f", 0.2142, 0.1725, 0.8195]], "relaxed_in": "r²SCAN", "starting_structure": "a calculated one from the Alexandria database"}, "values": {"mean_charges_e": {"Mg": 1.51, "Al": -0.6}, "charges_of_unlike_sites_e": {"Al1": -1.11, "Al2": -0.57, "Al3": -0.38}, "mean_basin_volumes_Å3": {"Mg": 6.3, "Al": 22.1}}, "ground_state": {"method": "r²SCAN", "program": "our DFT code", "energy_above_hull_meV_per_atom": 59, "magnetic_order": "none"}, "notes_on_the_results": {"notes": ["The remaining notes are on the crystal's structure and ground state.", "Learned potentials relaxed some other structures of this formula and put them higher, and DFT didn't calculate them, so one may still be lower."]}, "run_times": {"this_property": ["Our DFT code, r²SCAN single point with Bader charges (14 atoms, 384 k-points): 11 s on 16 vCPUs (AMD EPYC)."]}}